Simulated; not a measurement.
{"material": "amorphous SiO₂/largely crystalline HfO₂ with an oxide layer of 50% Ac and 50% Zr", "family": "dipole layers between amorphous silica and largely crystalline hafnia", "design": {"dopant": "Zr", "codopant": "Ac", "share": 50}, "added_cations_1e14_per_cm2": {"Ac": 3.63, "Zr": 3.63}, "method": "Learned potentials made this structure. NEP89 quenched the two films, and PET-MAD relaxed them, and then, with every mass set to 25 u, melted the middle of the stack at 5000 K, held it at 3200 K for 4.5 ps, cooled it to 1400 K in 9 ps and then to 100 K, and relaxed it. r²SCAN at 500 eV (PAW, Γ point, dipole correction) then relaxed it for up to 12 steps, towards 0.12 eV/Å. Atoms tagged 0 stayed where the potentials put them, and those tagged 2 moved as one body. The undoped stacks' and crystalline oxides' values were calculated beforehand in the DFT code, with the same PAW files. A threshold shift is the vacuum step of a blank, which is the same stack with a layer of HfO₂, less this stack's.", "check_against_measurements": "This method missed its check: for six elements, differences between mean shifts were 0.32 V off, where 0.25 was allowed and predicting no change gives 0.44. That supports a large change's direction, and not its size. The other quantities are unchecked. No measured shift was compared for Ac. No measured shift was compared for Zr.", "limits": "There is no silicon channel, gate metal or fixed charge, and the layer was put at the interface by hand. The potentials have no explicit long-range electrostatics. PET-MAD's energies favour large dipoles more than r²SCAN's do, so it probably exaggerates differences between layers. The slab's free faces can set its gap. The melt's height is fixed by an assumed volume for each oxide, which the added thickness mostly repeats.", "note": "This is one small glass. Its step scatters from glass to glass by 0.6 to 1.2 V, depending on the layer, so only the mean of many is a prediction. A state's shares are as the DFT code divides it among the atoms, and another division would give other shares.", "zero_of_the_shifts": "The blank only adds HfO₂ to HfO₂, which should shift nothing, yet its vacuum step lies 0.26 ± 0.05 V from that of the stack with no layer, for an unknown cause. So the zero of these shifts is unsure by about that much, and those from the blank were mostly more negative than the measured ones.", "threshold_shift_of_all_cells_V": {"mean": -0.488, "standard_error": 0.071, "cells": 126, "mean_from_the_stack_with_no_layer": -0.225}, "r2SCAN": {"vacuum_step_hafnia_less_silica_eV": -1.622, "slab_gap_eV": 3.876, "highest_filled_state_shares": {"Si": 0.04, "O": 0.94, "Hf": 0.0, "Zr": 0.0, "Ac": 0.01}, "lowest_empty_state_shares": {"Si": 0.0, "O": 0.39, "Hf": 0.6, "Zr": 0.0, "Ac": 0.0}, "threshold_shift_V": -0.399, "largest_force_left_eV_per_angstrom": 0.07, "dopants": {"Ac": {"effective_coordination_number": 5.26, "oxygen_bond_angstrom": 2.524, "share_of_its_oxygens_on_Si": 0.38, "share_of_its_oxygens_on_Hf": 0.43}, "Zr": {"effective_coordination_number": 5.25, "oxygen_bond_angstrom": 2.065, "share_of_its_oxygens_on_Si": 0.39, "share_of_its_oxygens_on_Hf": 0.44}}, "Si_O_Si_bridges": 43, "oxygens_on_one_Si": 10, "O_O_bonds": 0}, "structure_from_the_learned_potentials": {"cell_angstrom": [10.5, 10.5, 29.0], "elements": "Si O O Si O O Si O O O O O O O O O O O Si Si O Si O O O O Si Si O O Si O O Si Si O Si O Si Si O O O O Si Si O O O O O O O Si Si O O O Si Si Si O O Si O O O Si O O O Si O Hf Hf O Hf O O O Hf O O Hf O O O O O O Hf Hf Hf O O O O Hf O Hf Hf O O Hf Hf O O Hf O Hf Hf O Hf O Hf O Hf O O O O O Hf O O Hf O O O Hf O O O O O O O O O O O Hf O Hf O O Zr O Zr O O Zr O O O O O O O Ac O Ac Ac Zr O Ac", "tags": "1101100101110010011011110110010001000101000001111001001000110110100010101112221221122122211212112222111212211222211211112211221211212112212211121111111111111111111111", "positions_angstrom": [[3.66, 9.621, 11.242], [3.28, 6.564, 9.63], [6.627, 9.704, 5.157], [1.317, 0.773, 11.119], [7.936, 4.254, 13.675], [6.718, 4.893, 7.351], [4.509, 2.993, 8.064], [5.88, 2.94, 8.949], [7.6, 8.615, 7.449], [0.112, 0.777, 12.252], [6.73, 6.577, 14.915], [6.646, 9.256, 10.034], [5.556, 5.339, 5.014], [1.045, 4.351, 5.674], [3.974, 9.836, 9.656], [8.348, 3.036, 8.014], [1.243, 9.675, 5.288], [7.615, 4.479, 10.021], [0.077, 5.276, 11.501], [0.204, 8.68, 6.064], [2.807, 8.277, 11.491], [6.58, 9.62, 11.645], [4.116, 5.243, 14.487], [0.859, 7.605, 9.788], [4.457, 6.346, 7.133], [9.68, 2.06, 9.964], [2.132, 7.112, 10.639], [7.862, 9.688, 6.234], [9.864, 2.401, 5.977], [0.254, 4.443, 10.144], [4.021, 10.445, 8.174], [7.293, 3.114, 5.566], [2.915, 6.08, 5.041], [0.454, 2.927, 9.568], [3.371, 5.82, 8.196], [4.822, 3.277, 6.484], [7.117, 3.914, 8.595], [9.132, 8.999, 9.626], [1.555, 5.878, 5.93], [7.666, 5.964, 10.757], [3.652, 4.265, 8.614], [3.831, 10.454, 5.053], [1.917, 5.953, 7.511], [3.85, 1.557, 8.263], [6.113, 4.17, 6.012], [9.984, 0.384, 13.706], [7.494, 6.927, 9.484], [9.161, 6.099, 11.395], [5.012, 9.44, 12.074], [1.891, 1.73, 5.906], [5.171, 9.845, 7.192], [9.891, 9.315, 14.112], [8.015, 0.734, 6.722], [0.844, 2.901, 6.411], [9.392, 4.75, 14.118], [9.223, 9.119, 5.556], [2.683, 10.059, 7.338], [0.941, 3.118, 8.024], [0.191, 8.968, 9.258], [7.694, 8.49, 9.085], [2.395, 0.167, 5.851], [10.366, 4.314, 12.818], [7.488, 8.676, 12.62], [8.362, 2.306, 6.543], [0.944, 10.205, 9.962], [4.749, 7.971, 5.134], [0.517, 7.113, 5.673], [4.431, 6.442, 5.519], [9.554, 6.333, 14.383], [0.293, 8.938, 7.671], [1.641, 2.217, 10.464], [5.069, 9.499, 5.593], [5.715, 1.296, 17.847], [5.926, 2.002, 19.67], [0.635, 9.39, 16.04], [3.784, 9.166, 22.167], [4.902, 7.418, 22.456], [6.267, 0.415, 23.928], [2.375, 7.82, 19.919], [3.783, 5.671, 22.167], [4.899, 0.417, 22.453], [10.413, 7.385, 20.31], [10.225, 3.651, 20.371], [7.565, 9.16, 23.556], [3.784, 2.169, 22.165], [9.081, 9.266, 19.28], [9.035, 5.664, 22.168], [6.311, 2.161, 21.97], [8.709, 0.411, 23.978], [0.103, 5.897, 18.105], [9.414, 7.516, 18.268], [2.316, 9.165, 23.56], [1.393, 5.997, 19.702], [3.46, 3.918, 23.98], [2.014, 3.398, 15.828], [5.101, 3.909, 20.262], [8.709, 3.909, 23.977], [4.899, 3.919, 22.453], [8.714, 7.412, 23.984], [7.562, 2.16, 23.554], [3.587, 0.775, 17.414], [1.91, 8.132, 15.46], [3.791, 9.317, 17.722], [2.314, 2.167, 23.555], [3.997, 9.007, 19.716], [1.018, 3.917, 23.929], [9.036, 9.16, 22.167], [0.765, 9.352, 19.835], [0.701, 8.687, 17.964], [10.153, 7.412, 22.459], [10.149, 3.912, 22.454], [1.065, 9.156, 21.976], [7.564, 5.661, 23.556], [0.489, 0.826, 14.901], [7.245, 9.406, 19.998], [3.466, 7.419, 23.986], [1.708, 2.228, 19.978], [2.359, 4.21, 19.984], [1.628, 0.551, 16.964], [5.121, 0.21, 20.363], [6.312, 9.158, 21.972], [6.272, 7.412, 23.93], [3.92, 4.372, 18.541], [6.164, 8.956, 18.508], [6.268, 3.915, 23.928], [2.314, 5.667, 23.559], [10.438, 0.764, 20.264], [1.061, 2.161, 21.972], [9.975, 3.956, 15.407], [9.172, 2.274, 19.276], [6.312, 5.662, 21.971], [2.425, 0.083, 19.791], [1.062, 5.661, 21.974], [9.302, 8.174, 16.362], [6.903, 0.672, 11.758], [3.46, 0.418, 23.978], [9.034, 2.16, 22.164], [5.097, 7.477, 20.418], [1.022, 7.412, 23.935], [1.018, 0.417, 23.929], [7.652, 0.907, 19.858], [6.662, 5.416, 19.872], [7.822, 6.89, 19.316], [10.15, 0.411, 22.454], [8.959, 1.846, 17.235], [2.721, 0.325, 11.818], [3.937, 3.24, 15.111], [2.715, 5.848, 17.971], [6.016, 5.148, 13.702], [7.498, 3.548, 19.411], [0.63, 2.559, 18.348], [0.34, 2.288, 16.368], [6.5, 5.868, 11.864], [4.224, 1.198, 15.588], [5.496, 5.708, 18.33], [3.517, 2.261, 18.866], [1.455, 6.099, 11.729], [5.676, 3.129, 14.023], [4.647, 3.681, 16.826], [8.231, 2.435, 11.729], [8.63, 1.218, 13.889], [6.844, 1.177, 15.68], [5.333, 7.672, 16.682], [8.164, 8.066, 14.442], [6.861, 9.253, 15.472], [1.371, 5.858, 15.875]]}, "structure_after_r2SCAN": {"cell_angstrom": [10.5, 10.5, 29.0], "elements": "Si O O Si O O Si O O O O O O O O O O O Si Si O Si O O O O Si Si O O Si O O Si Si O Si O Si Si O O O O Si Si O O O O O O O Si Si O O O Si Si Si O O Si O O O Si O O O Si O Hf Hf O Hf O O O Hf O O Hf O O O O O O Hf Hf Hf O O O O Hf O Hf Hf O O Hf Hf O O Hf O Hf Hf O Hf O Hf O Hf O O O O O Hf O O Hf O O O Hf O O O O O O O O O O O Hf O Hf O O Zr O Zr O O Zr O O O O O O O Ac O Ac Ac Zr O Ac", "tags": "1101100101110010011011110110010001000101000001111001001000110110100010101112221221122122211212112222111212211222211211112211221211212112212211121111111111111111111111", "positions_angstrom": [[3.884, 9.639, 11.23], [3.336, 6.593, 9.617], [6.627, 9.704, 5.157], [1.562, 0.87, 11.0], [8.224, 4.492, 13.95], [6.718, 4.893, 7.351], [4.509, 2.993, 8.064], [5.878, 2.952, 8.954], [7.6, 8.615, 7.449], [0.412, 0.893, 12.138], [7.221, 6.91, 14.868], [6.814, 9.421, 10.06], [5.556, 5.339, 5.014], [1.045, 4.351, 5.674], [4.102, 9.776, 9.619], [8.348, 3.036, 8.014], [1.243, 9.675, 5.288], [7.631, 4.575, 9.97], [0.251, 5.373, 11.433], [0.204, 8.68, 6.064], [3.023, 8.312, 11.538], [6.817, 9.728, 11.691], [4.527, 5.67, 14.53], [1.0, 7.768, 9.858], [4.457, 6.346, 7.133], [9.731, 2.417, 10.131], [2.268, 7.209, 10.67], [7.862, 9.688, 6.234], [9.864, 2.401, 5.977], [0.605, 4.641, 10.057], [4.021, 10.445, 8.174], [7.293, 3.114, 5.566], [2.915, 6.08, 5.041], [0.565, 3.078, 9.599], [3.371, 5.82, 8.196], [4.822, 3.277, 6.484], [7.117, 3.914, 8.595], [9.24, 9.132, 9.62], [1.555, 5.878, 5.93], [7.829, 6.066, 10.651], [3.652, 4.265, 8.614], [3.831, 10.454, 5.053], [1.917, 5.953, 7.511], [3.85, 1.557, 8.263], [6.113, 4.17, 6.012], [10.431, 0.685, 13.648], [7.619, 7.046, 9.421], [9.335, 6.16, 11.241], [5.234, 9.471, 12.072], [1.891, 1.73, 5.906], [5.171, 9.845, 7.192], [10.347, 9.624, 14.08], [8.015, 0.734, 6.722], [0.844, 2.901, 6.411], [9.75, 4.972, 14.11], [9.223, 9.119, 5.556], [2.683, 10.059, 7.338], [0.941, 3.118, 8.024], [0.299, 9.078, 9.254], [7.801, 8.613, 9.082], [2.395, 0.167, 5.851], [10.474, 4.38, 12.706], [7.804, 8.783, 12.588], [8.362, 2.306, 6.543], [1.089, 10.358, 9.825], [4.749, 7.971, 5.134], [0.517, 7.113, 5.673], [4.431, 6.442, 5.519], [9.994, 6.564, 14.185], [0.293, 8.938, 7.671], [1.81, 2.326, 10.37], [5.069, 9.499, 5.593], [6.302, 1.749, 17.863], [6.788, 2.429, 19.608], [1.259, 9.694, 15.875], [4.644, 9.615, 22.041], [5.761, 7.867, 22.33], [7.126, 0.864, 23.802], [3.236, 8.307, 19.781], [4.642, 6.12, 22.042], [5.759, 0.866, 22.327], [11.263, 7.848, 20.188], [11.094, 4.024, 20.253], [8.425, 9.609, 23.431], [4.644, 2.618, 22.04], [9.894, 9.712, 19.049], [9.894, 6.113, 22.042], [7.17, 2.61, 21.844], [9.569, 0.86, 23.853], [0.912, 6.266, 18.038], [10.22, 7.878, 18.179], [3.176, 9.614, 23.435], [2.278, 6.506, 19.527], [4.32, 4.368, 23.854], [2.584, 3.715, 15.687], [5.897, 4.344, 20.103], [9.569, 4.358, 23.852], [5.759, 4.368, 22.328], [9.574, 7.862, 23.859], [8.421, 2.609, 23.428], [4.111, 1.159, 17.37], [2.564, 8.501, 15.262], [4.494, 9.734, 17.606], [3.173, 2.616, 23.43], [4.887, 9.479, 19.572], [1.877, 4.366, 23.804], [9.896, 9.609, 22.041], [1.597, 9.807, 19.65], [1.48, 9.014, 17.818], [11.013, 7.861, 22.333], [11.009, 4.361, 22.328], [1.924, 9.605, 21.85], [8.424, 6.11, 23.431], [1.059, 1.13, 14.733], [8.079, 9.694, 19.827], [4.325, 7.868, 23.861], [2.404, 2.805, 19.816], [3.178, 4.732, 19.837], [2.198, 0.876, 16.821], [5.878, 0.7, 20.286], [7.172, 9.608, 21.846], [7.132, 7.862, 23.804], [4.727, 4.785, 18.313], [6.829, 9.402, 18.433], [7.127, 4.364, 23.802], [3.173, 6.116, 23.434], [11.24, 1.183, 20.162], [1.92, 2.61, 21.846], [10.542, 4.287, 15.343], [9.927, 2.66, 19.167], [7.171, 6.111, 21.846], [3.236, 0.552, 19.534], [1.922, 6.11, 21.848], [10.076, 8.336, 16.249], [7.098, 0.762, 11.948], [4.32, 0.867, 23.852], [9.893, 2.609, 22.038], [5.948, 7.871, 20.294], [1.882, 7.861, 23.809], [1.878, 0.866, 23.803], [8.451, 1.281, 19.747], [7.421, 5.898, 19.735], [8.596, 7.45, 19.354], [11.01, 0.86, 22.328], [9.595, 2.168, 17.168], [2.963, 0.397, 11.68], [4.474, 3.526, 14.99], [3.566, 6.307, 17.747], [6.376, 5.517, 13.68], [8.331, 4.006, 19.332], [1.288, 2.96, 18.176], [0.926, 2.593, 16.223], [6.724, 6.095, 11.809], [4.831, 1.574, 15.555], [6.331, 6.106, 18.146], [4.043, 2.809, 18.567], [1.586, 6.228, 11.782], [5.911, 3.517, 13.566], [5.433, 4.1, 16.574], [8.201, 2.711, 11.9], [9.118, 1.555, 13.926], [7.439, 1.438, 15.772], [5.743, 7.95, 16.486], [8.675, 8.319, 14.376], [7.501, 9.527, 15.475], [1.971, 6.191, 15.657]]}, "run_times": ["melt and quench of 2 cells with the learned potential PET-MAD, 64 runs (166 atoms): 3,029 to 5,940 s each on 4 vCPUs (AMD EPYC, Intel Xeon).", "r²SCAN relaxation, 128 runs (166 atoms): 300 to 3,095 s each on 16 vCPUs (AMD EPYC, Intel Xeon).", "HSE06 single point, 4 runs (166 atoms): 790 to 1,558 s each on 16 vCPUs (AMD EPYC, Intel Xeon)."]}